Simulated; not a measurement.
{"formula": "Ac3Ni2ScO9", "space_group": "P-3m1", "property": "magnetic ground state among collinear orders", "method": {"name": "r²SCAN+U (U = 2.4 eV on Ni)", "program": "dft", "known_error": "On oxides and halides with a U in our tests, it told rightly whether a magnet has a net moment or is an antiferromagnet in 158 of 184, missed measured ordered moments by 0.3 μB on average, and gave an order to 10 of 11 that really have none."}, "notes": ["The moments are spins alone, and a site's is that within a sphere whose radius is about 0.4 of its atom's shortest bond.", "A label such as O1 counts that element's sites, in the structure's order.", "The values with spin–orbit coupling rest on a further run, with no atom moved and the spins started along c. All the others leave it out.", "The polarisation is averaged over about 0.1 eV."], "caution": "Some of these results are doubtful; see the notes after them.", "values": {"magnetic_order": "ferromagnetic", "kind_of_order_is_decided_in_this_method": true, "net_moment_μB_per_formula_unit": 2.0, "magnetisation_T": 0.13, "site_moments_μB": {"Ni": 1.15, "O1": -0.13}, "spin_polarisation_at_fermi_level_percent": 100, "whole_band_gap_of_the_insulating_spin_eV": 3.21, "with_spin_orbit": {"sizes_of_spin_moments_μB": {"Ni": 1.15}, "net_spin_moment_μB_per_formula_unit": 2.0}, "without_it_on_the_same_k_points": {"sizes_of_spin_moments_μB": {"Ni": 1.15}, "net_spin_moment_μB_per_formula_unit": 2.0}, "list_of_orders": [{"order": "parallel spins", "energy_meV_per_magnetic_atom": 0}, {"order": "spins opposed in none of the Ni–Ni pairs at 3.95 Å and all at 5.62 Å", "energy_meV_per_magnetic_atom": 12.6}, {"order": "spins opposed in 1/6 of the Ni–Ni pairs at 3.95 Å and 1/3 at 5.62 Å", "energy_meV_per_magnetic_atom": 60}, {"order": "spins opposed in 1/3 of the Ni–Ni pairs at 3.95 Å and 2/3 at 5.62 Å", "energy_meV_per_magnetic_atom": 87}, {"order": "spins opposed in all of the Ni–Ni pairs at 3.95 Å and none at 5.62 Å", "energy_meV_per_magnetic_atom": 367}]}, "structure": {"cell": {"a": 5.6, "c": 6.865}, "sites": [["Ni", "2d", "1/3", "2/3", 0.3349], ["Sc", "1a", 0, 0, 0], ["Ac", "1b", 0, 0, 0.5], ["Ac", "2d", "1/3", "2/3", 0.8242], ["O", "3f", 0.5, 0, 0.5], ["O", "6i", 0.1706, 0.8294, 0.174]], "relaxed_in": "r²SCAN+U (U = 2.4 eV on Ni)", "starting_structure": "a calculated one from the Alexandria database"}, "ground_state": {"method": "r²SCAN+U", "program": "dft", "energy_above_hull_meV_per_atom": 25}, "notes_on_the_results": {"notes": ["By their coarse meshes of k-points, the list's energies can be several meV off.", "The pairs that O bridges at over 140° are Ni–O–Ni at 3.95 Å (180°).", "This is the lowest state found from ten collinear starts. The list's distances and energies, per Ni, are from rougher runs with fewer k-points, on the structure relaxed from parallel spins. With the full k-points, and relaxed only where that promised a gain, the best other state lies 12.9 meV per Ni higher. The list leaves out further states, from +103 up.", "The Ni ions lie on a symmetry axis and, by a rough count from the net moment, may have their d level partly filled, and no run started from a Jahn–Teller distortion that alternates from ion to ion. So r²SCAN+U could have missed a gap that needs such a distortion, or an order of the orbitals or charges.", "The electrons with a U may settle in several states, and this is the lowest that a search found in this cell.", "It is a half-metal, with its gap in the minority spin.", "The crystal comes out as a metal with its U, which suits insulators: a U favours moments, and an order of charges or orbitals that would open a gap can be missed."]}}